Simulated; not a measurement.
{"formula": "NiTeSe2", "space_group": "R-3m", "property": "magnetic ordering temperature, exchange couplings and magnons", "method": {"name": "r²SCAN linear response, with a classical Monte Carlo", "program": "The DFT code and UppASD 6.0.2"}, "notes": ["The spins are turned slightly, with all the electrons free to relax, and the energy is mapped on E = −Σ J e·e over pairs of unit vectors, so a positive J favours parallel spins.", "The Curie–Weiss temperature is much rougher than an ordering temperature, and can have the wrong sign where couplings compete.", "A coupling's neighbours are the number of such pairs that an atom of its first site has, on average.", "The values leave out spin–orbit coupling.", "The remaining notes are on the crystal's structure and ground state.", "Without a U, r²SCAN can turn an insulating sulfide or selenide with moments into a metal, as r²SCAN did GaV₄S₈ in our tests, though most such metals had no gap in HSE06 either.", "r²SCAN can give a metal moments that are too large, or that the real one lacks, and can choose the wrong order."], "caution": "Some of these results are doubtful; see the notes after them.", "structure": {"cell": {"a": 3.598, "c": 24.223}, "sites": [["Ni", "3a", 0, 0, 0], ["Te", "3b", 0, 0, 0.5], ["Se", "6c", 0, 0, 0.3854]], "relaxed_in": "r²SCAN", "starting_structure": "a calculated one from the Alexandria database"}, "values": {"neel_temperature_K": 146, "mean_field_temperature_K": 164, "curie_weiss_temperature_K": -68, "model_keeps_the_order": true, "magnon_bandwidth_meV": 121, "mean_spins_with_what_they_induce_μB": {"Ni": 0.86}, "chief_couplings": [{"pair": "Ni–Ni", "distance_Å": 3.6, "neighbours": 6, "spins": "parallel", "J_meV": -0.54}, {"pair": "Ni–Ni", "distance_Å": 6.23, "neighbours": 6, "spins": "parallel", "J_meV": -0.68}, {"pair": "Ni–Ni", "distance_Å": 7.2, "neighbours": 6, "spins": "parallel", "J_meV": 2.46}, {"pair": "Ni–Ni", "distance_Å": 8.34, "neighbours": 6, "spins": "opposed", "J_meV": -1.09}, {"pair": "Ni–Ni", "distance_Å": 9.08, "neighbours": 6, "spins": "opposed", "J_meV": -3.4}, {"pair": "Ni–Ni", "distance_Å": 9.77, "neighbours": 12, "spins": "opposed", "J_meV": -0.37}]}, "ground_state": {"method": "r²SCAN", "program": "dft", "energy_above_hull_meV_per_atom": 87, "magnetic_order": "antiferromagnetic"}, "notes_on_the_results": {"notes": ["In this calculation it is a metal.", "All of one atom's couplings add up to: Ni +42.4 meV. In such a sum each counts as positive where it favours this order. The model fades them out between 12 and 24 Å, and each sum is of the faded ones, though the chief couplings are given whole. In the model, parallel spins lie 30 meV per spin above this order, with the structure held.", "In the model this order is stable against every small turn, so no spiral, canting or other order lies lower.", "Moments this small change their size as they turn, which the model leaves out, so the temperatures may be wrong by a factor of two or more.", "The magnons are from linear spin-wave theory without anisotropy, and long waves travel at 98 km/s in the fastest direction. The long waves' speed in the slowest direction couldn't be settled. But the long waves depend too much on distant couplings for that to be given as a value. The higher magnons would be broadened by the electrons' spin flips. The model holds these small moments at a fixed size, so its magnons may be far off.", "The response is on a k-mesh of 484 points, with a smearing of 0.1 eV.", "A metal's distant couplings converge slowly. In our test on 142 metals of up to 16 atoms, by the force theorem, a k-mesh 1.5 times as fine, with the couplings faded out by 36 Å, changed the mean-field temperature by a median 1%. It changed those stiffnesses and magnon speeds that we would give as values by a median 3%, and one in ten by over 14%, and it reversed the order's stability against small turns in 9 of the metals.", "The remaining notes are on the crystal's structure and ground state.", "The Ni ions lie on a symmetry axis and, by a rough count from the net moment, may have their d level partly filled. Uniform strains that split it led to no clearly lower state, but no run started from a Jahn–Teller distortion that alternates from ion to ion. So r²SCAN could have missed a gap that needs such a distortion, or an order of the orbitals or charges."]}, "run_times": {"this_property": ["r²SCAN single point (8 atoms, 100 k-points, spin-polarised, light settings): 9 s on 4 vCPUs (Intel Xeon).", "r²SCAN single point with exchange couplings (8 atoms, 484 k-points, spin-polarised): 2.9 min on 8 vCPUs (Intel Xeon).", "UppASD, classical Heisenberg Monte Carlo temperature scan with the model's ground state and spin waves (2 spins and 624 couplings per cell, supercells of some thousands of spins): 4.3 min on 2 vCPUs (AMD EPYC).", "Together these used 32 vCPU-minutes."]}}